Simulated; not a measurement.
{"fragment": "Ta(CH3)F4", "formula": "TaCH3F4", "face": "Al₃Ta(110)", "about": "Part of a network of reactions for the thermal atomic layer deposition of Al3Ta on itself. The slab was cut from the crystal at rev-vdW-DF2's lattice (a = 3.846, c = 8.550 Å), and is 8.1 Å thick, with its lowest 57% of atoms held and Al outermost. In rev-vdW-DF2 it had the lowest surface energy of 23 endings of 9 low-index faces that aren't polar, each in its smallest cell, at chemical potentials midway between those of the film's equilibria with its two neighbouring solids. In rev-vdW-DF2's tests of this slab with Cl, CO and an adatom, a finer k-mesh than the energies' moved an energy of adsorption by up to 0.01 eV (0.7%), a wider cell (where the site was the same) by 0.01 eV (0.6%), and more held layers by 0.04 eV (2.3%), where the percentages are of those energies' mean size.", "method": "Plane-wave PAW DFT. rev-vdW-DF2 made the structures and vibrations, from starts that learned potentials proposed, and r²SCAN+rVV10, optB88-vdW and RPBE are single points on those structures. optB88-vdW is close kin to rev-vdW-DF2, so their agreement shows little, and RPBE has no dispersion, so it binds large fragments too weakly. A star marks what is adsorbed. Each fragment is alone in its cell on a clean face, where a film that grows is crowded and rough. Energies are electronic, with no zero-point energy unless they say so. The slab is Al66Ta18, with its lowest 48 atoms held, in a cell of 1.40 nm² by 25 Å, with a dipole correction. Its k-mesh is 2×2 shifted for structures and 3×3 for energies, which are extrapolated from a Gaussian smearing of 0.2 eV. Each energy had a search for lower electronic states. rev-vdW-DF2's also tested for a magnet, and the other methods have spin only where it found one. Free molecules and solids were relaxed in rev-vdW-DF2 too, in cells and meshes of their own, and each method has one cutoff for them and the slab. Atoms count as bonded within 1.22 times the sum of their covalent radii plus 0.1 Å, and hollows of different stacking aren't told apart. Wavenumbers are with the slab held still, so by the reduced mass the stretch of a bond to one of its atoms is too low, by up to about half where that atom is much the lighter.", "search": "The learned potential PET-MAD relaxed 112 starts, which were made by docking it at random sites. It then tried 96 changes to the lowest. Another learned potential relaxed 144 more starts. DFT relaxed 5 of the proposed structures.", "known_errors": ["Against 9 binding energies of H, O and small molecules on Ru, Rh and Ir, derived from measurements, the mean absolute error was 0.33 eV (29% of the mean size) in rev-vdW-DF2, 0.49 (43%) in r²SCAN+rVV10, 0.33 (29%) in optB88-vdW and 0.29 (25%) in RPBE. In rev-vdW-DF2, all of them were too strong. RPBE's error is mostly that of NH₃ and two alkanes, which it binds too weakly or not at all. In rev-vdW-DF2, 7 differences between them of over 0.2 eV (0.61 on average) were 25% off, and 100% had the right sign. So rev-vdW-DF2 missed our pass mark (0.2 eV and 25%, with differences under 50% off and 85% right in sign). Trends between faces are barely tested. No measured case had a halogen, a precursor or a large ligand, or was on Mo or a compound.", "In all 26 whole reactions that were checked against tabulated enthalpies (of metal halides, carbonyls and RuO₄), all four methods put the way from the gaseous precursor to the film too far uphill, by a mean 1.6 to 1.9 eV a molecule (47% to 57% of the mean size). Their spread doesn't show this error, and how it's shared among the steps is unknown.", "A random 75 early fragments were searched again, about three times as hard and from another seed. In rev-vdW-DF2 that found a state over 0.1 eV lower (3% of a mean formation energy) in 6 of them, by at most 0.8 eV. The larger ones among them had had about 50 to 65 starts on PET-MAD, where later ones have 112."], "first_starts_that_became_something_else_on_PET-MAD": {"Ta(CH3)F3* + F*": 10}, "formation_energy_eV": {"reaction": "Ta(solid) + CH4(g) + 4 HF(g) → Ta(CH3)F4* + 2.5 H2(g)", "rev-vdW-DF2": -5.51, "r²SCAN+rVV10": -6.09, "optB88-vdW": -5.99, "RPBE": -4.03, "range": "2.06 eV, 38% of their mean size (0.58 eV without RPBE)", "signs": "agree"}, "in_rev-vdW-DF2": {"bonded": "Ta to 4 Al and 1 Ta; F to 1 Al (×4)", "bonds_to_the_slab_Å": {"Ta1–Ta(s)": [2.75], "Ta1–Al(s)": [3.0, 3.0, 3.04, 3.04], "F6–Al(s)": [1.8], "F7–Al(s)": [1.95], "F8–Al(s)": [1.96], "F9–Al(s)": [1.8]}, "own_bonds_Å": {"Ta1–C2": 2.19, "C2–H3": 1.1, "C2–H4": 1.11, "C2–H5": 1.1, "Ta1–F6": 2.2, "Ta1–F7": 2.05, "Ta1–F8": 2.05, "Ta1–F9": 2.2}, "bader_charge_e": -2.12, "bader_charges_e": {"Ta1": 1.66, "C2": -0.41, "H3": 0.01, "H4": -0.01, "H5": 0.01, "F6": -0.87, "F7": -0.82, "F8": -0.82, "F9": -0.87}, "work_function_eV": {"clean": 4.01, "with_it": 4.17}, "d_band_centre_of_the_bonded_atoms_when_clean_eV": 0.47, "largest_move_of_a_slab_atom_Å": 0.14, "poses_and_their_eV_above_it_on_the_structures_mesh": [["Ta to 4 Al and 1 Ta; F to 1 Al (×4)", 0.0], ["Ta to 4 Al and 1 Ta; F to 1 Al (×3)", 0.06], ["Ta to 4 Al and 1 Ta; C to 1 Al; F to 1 Al (×3)", 0.25]], "structure_Å": "Ta1 0.00 0.00 1.58; C2 1.83 0.00 2.78; H3 1.86 -0.90 3.41; H4 2.76 0.01 2.16; H5 1.86 0.90 3.41; F6 0.78 2.05 1.75; F7 -1.53 1.33 1.88; F8 -1.53 -1.33 1.88; F9 0.78 -2.05 1.75; Ta(s) -0.09 0.00 -1.17; Al(s) 1.29 -2.23 0.03; Al(s) -1.60 2.10 0.09; Al(s) -1.61 -2.10 0.09; Al(s) 1.29 2.23 0.03"}, "doubts": ["Some of these results are doubtful; see the notes after them."], "notes_on_the_results": {"doubts": ["In DFT 1 of its 5 starts didn't stay whole, and the lowest of those became Ta(CH3)F3* + F*, so this minimum may be a high and short-lived one, whose energy is no guide to how strongly the face binds it."]}, "run_times": ["a search for a fragment's poses with the learned potential PET-MAD (93 atoms): 559 s on 16 vCPUs (AMD EPYC).", "relaxations with a learned potential, and not DFT (93 atoms): 27 s on one shared H100.", "rev-vdW-DF2 relaxation of a slab, 6 runs (84 to 93 atoms): 35 to 328 s each on 16 vCPUs (AMD EPYC, Intel Xeon).", "rev-vdW-DF2 single point on a slab, with a search for lower electronic states, 4 runs (84 to 93 atoms): 18 to 741 s each on 16 vCPUs (AMD EPYC, Intel Xeon).", "r²SCAN+rVV10 single point on a slab, with a search for lower electronic states, 2 runs (84 to 93 atoms): 126 to 444 s each on 16 vCPUs (AMD EPYC, Intel Xeon).", "optB88-vdW single point on a slab, with a search for lower electronic states, 2 runs (84 to 93 atoms): 29 to 88 s each on 16 vCPUs (AMD EPYC, Intel Xeon).", "RPBE single point on a slab, with a search for lower electronic states, 2 runs (84 to 93 atoms): 28 to 41 s each on 16 vCPUs (AMD EPYC).", "rev-vdW-DF2 force constants of an adsorbate by finite differences in the DFT code, 2 runs (93 atoms): 513 to 677 s each on 16 vCPUs (Intel Xeon)."]}